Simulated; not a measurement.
{"formula": "ZrC", "space_group": "Fm-3m", "property": "relaxed structure and ground state", "method": {"name": "BEEF-vdW", "program": "VASP 6.6.1", "in_general": "The crystal is relaxed with density functional theory in VASP, a plane-wave PAW code, using BEEF-vdW, a nonlocal van der Waals functional that was trained on molecules, solids and surfaces, with spin. DFT starts from a learned potential's guess (PET-MAD or PET-OMat) where that lies near the starting structure, and from the starting structure too where the guess goes far. A few collinear magnetic orders are tried wherever a moment survives, and the relaxation keeps the starting symmetry unless such an order lowers it. All this is at 0 K, for perfectly ordered crystals, without zero-point energy, spin–orbit coupling or a Hubbard U. VASP gives the energies, forces and stresses, and our own optimiser moves the atoms and the cell, with the stress corrected for the finite cutoff."}, "structure": {"cell": {"a": 4.712}, "sites": [["Zr", "4a", 0, 0, 0], ["C", "4b", 0.5, 0.5, 0.5]], "relaxed_in": "BEEF-vdW", "starting_structure": "a measured one from the Crystallography Open Database", "before_relaxation": {"space_group": "Fm-3m", "cell": {"a": 4.7}, "sites": [["Zr", "4a", 0, 0, 0], ["C", "4b", 0.5, 0.5, 0.5]]}}, "values": {"volume_Å3_per_atom": 13.08, "density_g_per_cm3": 6.55, "formation_energy_eV_per_atom": -0.853, "band_gap_eV": 0.0, "magnetic_order": "none"}, "measured": ["Measured at 298 K: a = 4.700 Å (Journal of Solid State Chemistry, 2012; COD 1562921). The relaxed volume is 0.8% larger."], "notes_on_the_results": {"notes": ["Relaxed ZrC: space group Fm-3m, 2 atoms in the primitive cell, 13.08 Å³ per atom, 6.55 g/cm³", "Neighbours: Zr has 6 C at 2.36 Å and 12 Zr at 3.33 Å [ZrC₆ octahedron]. C has 6 Zr at 2.36 Å.", "Formation energy: −0.853 eV per atom, from hcp Zr (space group P6_3/mmc) and graphite (space group P6_3/mmc).", "Magnetism: no moments. No lower state came from starting with parallel spins.", "Band gap (BEEF-vdW): none, so it is a metal. Its electrons could fill whole bands, but these overlap the next by at least 1.29 eV. The density of states at the Fermi level, averaged over about 0.1 eV, is 0.15 per eV per atom."]}, "run_times": {"this_calculation": ["VASP, BEEF-vdW single point, 3 runs (2 atoms, light settings): from 14 s (6×6×6 k-mesh, spin-polarised) to 22 s (12×12×12 k-mesh, spin-polarised) on 16 vCPUs (AMD EPYC), summing to 53 s.", "The learned potential PET-OMat, finite-difference Hessian to precondition DFT's relaxation, 2 runs (2 atoms): 6 to 11 s each on 4 vCPUs.", "VASP, BEEF-vdW relaxation, 2 runs (2 atoms): 43 s (12×12×12 k-mesh, 4 steps) and 65 s (16×16×16 k-mesh, 3 steps) on 16 vCPUs (AMD EPYC).", "VASP, BEEF-vdW single point with band energies (2 atoms, 12×12×12 k-mesh, bands at 145 k-points): 25 s on 16 vCPUs (AMD EPYC).", "Together these used 51 vCPU-minutes."]}}